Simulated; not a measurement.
{"step": "CCCC* → 2 C2*", "face": "tetragonal MoSi₂(112)", "about": "Part of a survey of atoms and small clusters of C, B, Si and P, some with N or O, which a precursor or co-reactant might leave in the thermal atomic layer deposition of MoSi2 on itself. The slab was cut from the crystal at rev-vdW-DF2's lattice (a = 3.215, c = 7.867 Å), and is 8.3 Å thick, with its lowest 57% of atoms held and Si outermost. In rev-vdW-DF2 it had the lowest surface energy of 19 endings of 9 low-index faces that aren't polar, each in its smallest cell, at chemical potentials midway between those of the film's equilibria with its two neighbouring solids. In rev-vdW-DF2's tests of this slab with Cl, CO and an adatom, a finer k-mesh than the energies' moved an energy of adsorption by up to 0.02 eV (1.8%), a wider cell (where the site was the same) by 0.03 eV (2.3%), and more held layers by 0.09 eV (7.4%), where the percentages are of those energies' mean size. Its outer atoms shift off their symmetric places, in patterns that lie within 0.02 eV a cell of one another. The film is taken to be this form of the crystal, though it may grow in another, or be amorphous.", "method": "Plane-wave PAW DFT in our DFT code. rev-vdW-DF2 made the structures and vibrations, from starts that learned potentials proposed, and r²SCAN+rVV10, optB88-vdW and RPBE are single points on those structures. optB88-vdW is close kin to rev-vdW-DF2, so their agreement shows little, and RPBE has no dispersion, so it binds large fragments too weakly. A star marks what is adsorbed. Each fragment is alone in its cell on a clean face, where a film that grows is crowded and rough. Energies are electronic, with no zero-point energy unless they say so. The slab is Mo24Si60, with its lowest 48 atoms held, in a cell of 1.24 nm² by 22.5 Å, with a dipole correction. Its k-mesh is 2×2 shifted for structures and 3×3 for energies, which are extrapolated from a Gaussian smearing of 0.2 eV. Each energy had a search for lower electronic states. rev-vdW-DF2's also tested for a magnet, and the other methods have spin only where it found one. Wavenumbers are with the slab held still, so by the reduced mass the stretch of a bond to one of its atoms is too low, by up to about half where that atom is much the lighter. Reactants and products are each at their lowest found, and apart, from runs that aren't among those timed here. Atoms count as bonded within 1.22 times the sum of their covalent radii plus 0.1 Å, and hollows of different stacking aren't told apart.", "search": "The learned potential PET-MAD began 18 scans and 40 guesses with the bonds half made, and refined the lowest, which it also tried at 24 other places. Another learned potential climbed from 32 copies of the lowest tops. DFT tried 2 of the lowest paths, and a lower one may exist. Moves between sites and conformers are taken to be faster than the step. One calculator jumped between all these structures, which is the likely cause of any warning on its trajectory's energy.", "known_errors": ["Against 15 barriers of small molecules on Ru, Rh, Ir and NiAl, derived from measurements (three are those of functionals that match molecular beams, one of them RPBE), the mean absolute error was 0.41 eV (46% of the mean size) in rev-vdW-DF2, 0.50 (55%) in r²SCAN+rVV10, 0.35 (39%) in optB88-vdW and 0.16 (18%) in RPBE. On average rev-vdW-DF2 put the 7 from the gas 0.56 eV (77%) too low, the 5 splittings on the surface 0.29 eV (31%) too low and the 3 recombinations 0.28 eV (22%) too high. In rev-vdW-DF2, 29 differences between them of over 0.2 eV (0.87 on average) were 58% off, and 86% had the right sign. So rev-vdW-DF2 missed our pass mark (0.2 eV and 25%, with differences under 50% off and 85% right in sign). RPBE met it. Trends between faces are barely tested. No measured case had a halogen, a precursor or a large ligand, or was on Mo or a silicide.", "No measured case had B, Si, P, a bare cluster or a C–C scission, and the error in an energy of formation grows with each atom.", "A random 162 steps were searched again on PET-MAD alone, about three times as hard and from another seed. In rev-vdW-DF2 its top was over 0.1 eV lower (about 14% of a typical barrier) in 24, and that much higher in 11. Only 10 of the lower ones were converged saddles that lead to the products, and those were at most 0.5 eV lower.", "As a test of the program alone, VASP made r²SCAN+rVV10 single points on the same structures for 1099 steps of smaller fragments without spin. Its barriers differed from our DFT code's by a mean 0.004 eV (0.6% of their mean size), and by at most 0.03."], "outcome": "The top is a saddle that was converged on DFT's forces, with a negative curvature along its mode. DFT relaxations from its two sides gave the structures before and after it. Those could stop at 0.05 eV/Å, so either may be a shelf and no true minimum.", "top_above_the_reactants_eV": {"rev-vdW-DF2": 1.86, "r²SCAN+rVV10": 1.93, "optB88-vdW": 1.79, "RPBE": 1.84, "range": "0.14 eV, 8% of their mean size (0.14 eV without RPBE)"}, "reaction_energy_eV": {"rev-vdW-DF2": 1.04, "r²SCAN+rVV10": 1.02, "optB88-vdW": 0.96, "RPBE": 0.85, "range": "0.19 eV, 20% of their mean size (0.08 eV without RPBE)", "signs": "agree"}, "rates": {"about": "By transition-state theory, at kT/h over the highest in free energy of the top and the two sides, with no tunnelling, diffusion or count of equivalent paths. Where two fragments meet, a constant is per site, and is to be multiplied by both coverages. The adsorbate's atoms vibrate harmonically on a rigid slab, with imaginary modes and those under 50 cm⁻¹ raised to that, which understates the entropy of what is loosely bound.", "°C": [200, 300, 400], "forward": {"rev-vdW-DF2_zero_point_change_to_the_top_eV": -0.12, "rev-vdW-DF2_prefactor_over_the_top_at_300_°C_per_s": "3.9e+13", "log10_rate_constant_per_s": {"rev-vdW-DF2": [-5.1, -1.7, 0.6], "r²SCAN+rVV10": [-5.8, -2.3, 0.2], "optB88-vdW": [-4.4, -1.1, 1.2], "RPBE": [-4.8, -1.5, 0.9], "range": [1.4, 1.2, 1.0], "range_without_RPBE": [1.4, 1.2, 1.0]}}, "backward": {"rev-vdW-DF2_zero_point_change_to_the_top_eV": -0.03, "rev-vdW-DF2_prefactor_over_the_top_at_300_°C_per_s": "8.6e+12", "log10_rate_constant_per_s": {"rev-vdW-DF2": [4.5, 6.0, 7.1], "r²SCAN+rVV10": [3.6, 5.3, 6.5], "optB88-vdW": [4.4, 5.9, 7.0], "RPBE": [2.7, 4.6, 5.8], "range": [1.8, 1.4, 1.3], "range_without_RPBE": [0.9, 0.7, 0.6]}}}, "in_rev-vdW-DF2": {"apart": {"CCCC*": "C to 1 Mo and 2 Si (×2); C to 1 Mo and 1 Si (×2)", "C2*": "C to 1 Mo and 2 Si; C to 1 Mo and 1 Si"}, "along_the_path": {"before": {"eV_against_the_top_on_the_structures_mesh": -1.75, "parting_C2–C3_Å": 1.47, "bonded": "C to 3 Si; C to 1 Mo and 1 Si (×2); C to 1 Mo and 2 Si"}, "top": {"eV_against_the_top_on_the_structures_mesh": 0.0, "parting_C2–C3_Å": 2.74, "bonded": "C to 2 Si; C to 1 Mo and 2 Si (×2); C to 1 Mo and 1 Si"}, "after": {"eV_against_the_top_on_the_structures_mesh": -0.11, "parting_C2–C3_Å": 3.29, "bonded": "C to 2 Si; C to 1 Mo and 2 Si (×2); C to 1 Mo and 1 Si"}}, "at_the_top": {"bonds_to_the_slab_Å": {"C1–Si(s)": [1.88, 1.94], "C2–Si(s)": [1.9, 2.06], "C2–Mo(s)": [2.37], "C3–Si(s)": [1.82], "C3–Mo(s)": [2.25], "C4–Si(s)": [1.93, 1.96], "C4–Mo(s)": [2.29]}, "own_bonds_Å": {"C1–C2": 1.38, "C3–C4": 1.36}, "bader_charge_e": -4.68, "bader_charges_e": {"C1": -1.28, "C2": -1.21, "C3": -0.94, "C4": -1.26}, "work_function_eV": {"clean": 4.58, "with_it": 4.66}, "d_band_centre_of_the_bonded_atoms_when_clean_eV": -0.28, "largest_move_of_a_slab_atom_Å": 0.8, "wavenumbers_cm-1": "191 205 351 363 404 453 501 547 554 594 1214 1304", "structure_Å": "C1 0.00 0.00 0.46; C2 0.42 1.27 0.10; C3 -1.26 3.28 0.89; C4 -0.49 4.39 0.70; Si(s) -1.41 -0.97 -0.33; Si(s) 1.25 -1.45 0.15; Si(s) 0.42 0.74 -1.88; Mo(s) -0.39 3.08 -1.19; Si(s) 1.98 2.28 -0.23; Si(s) -2.36 2.07 0.09; Si(s) -1.35 5.78 -0.34; Si(s) 1.39 4.59 0.22"}}, "doubts": ["Some of these results are doubtful; see the notes after them."], "notes_on_the_results": {"doubts": ["On a rigid slab the saddle has no imaginary mode, so its lowest one is left out of the rates.", "The top moves an atom of the slab by 0.8 Å, so it doesn't simply lie on the face as that was cut."]}, "run_times": ["a search for a fragment's poses with the learned potential PET-MAD (88 atoms): 507 s on 16 vCPUs (AMD EPYC).", "a search for a step's saddles with the learned potential PET-MAD (88 atoms): 835 s on 16 vCPUs (Intel Xeon).", "rev-vdW-DF2 search for a saddle and its ends in our DFT code, with the learned potential PET-MAD choosing the steps (88 atoms): 987 s on 16 vCPUs (Intel Xeon).", "rev-vdW-DF2 relaxation of a slab in our DFT code (84 atoms): 23 s on 16 vCPUs (AMD EPYC).", "rev-vdW-DF2 single point on a slab in our DFT code, with a search for lower electronic states, 3 runs (84 to 88 atoms): 14 to 188 s each on 16 vCPUs (AMD EPYC).", "r²SCAN+rVV10 single point on a slab in our DFT code, with a search for lower electronic states, 2 runs (84 to 88 atoms): 67 to 103 s each on 16 vCPUs (AMD EPYC).", "optB88-vdW single point on a slab in our DFT code, with a search for lower electronic states, 2 runs (84 to 88 atoms): 36 s each on 16 vCPUs (AMD EPYC).", "RPBE single point on a slab in our DFT code, with a search for lower electronic states, 2 runs (84 to 88 atoms): 15 to 24 s each on 16 vCPUs (AMD EPYC).", "searches for saddles and their ends with a learned potential, and not DFT (88 atoms): 25 s on one shared H100.", "rev-vdW-DF2 force constants of an adsorbate by finite differences in our DFT code (88 atoms): 242 s on 16 vCPUs (AMD EPYC)."]}